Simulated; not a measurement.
{"formula": "Ba4SbAsI2", "space_group": "P2/m", "property": "Bader charges", "method": {"name": "r²SCAN+rVV10, with Bader's analysis of the density", "program": "our DFT code", "known_error": "In our tests on over 100 crystals, our DFT code's and VASP's mean charges of an element differed by 0.01 e in the median, and by about 0.3 e at most, in perchlorates, where our DFT code's match a calculation with all the electrons."}, "notes": ["A Bader charge is not an oxidation state: in a salt it's usually smaller, and in an alloy it also counts how the atoms share the space.", "Our own script averages the atoms' charges, and gives any maximum of the density on a bond between two like atoms of a non-metal or metalloid to those atoms.", "The values leave out spin–orbit coupling.", "The remaining notes are on the crystal's structure and ground state.", "Without spin–orbit coupling, a narrow gap in r²SCAN+rVV10 of a compound of Sb, Te, Hg or Tl can be too wide as well as too narrow."], "structure": {"cell": {"a": 8.549, "b": 4.927, "c": 8.697, "beta": 109.12}, "sites": [["Ba", "2m", 0.2721, 0, 0.7904], ["Ba", "2n", 0.2478, 0.5, 0.2139], ["Sb", "1a", 0, 0, 0], ["As", "1e", 0.5, 0.5, 0], ["I", "1f", 0, 0.5, 0.5], ["I", "1g", 0.5, 0, 0.5]], "relaxed_in": "r²SCAN+rVV10", "starting_structure": "a calculated one from the Alexandria database"}, "values": {"mean_charges_e": {"Ba": 1.35, "Sb": -1.84, "As": -1.89, "I": -0.83}, "mean_basin_volumes_Å3": {"Ba": 31.0, "Sb": 57.9, "As": 49.9, "I": 57.1}}, "ground_state": {"method": "r²SCAN+rVV10", "program": "our DFT code", "energy_above_hull_meV_per_atom": 8, "magnetic_order": "none"}, "run_times": {"this_property": ["Our DFT code, r²SCAN+rVV10 single point with Bader charges (8 atoms, 120 k-points): 54 s on 4 vCPUs (Intel Xeon)."]}}